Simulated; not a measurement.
{"formula": "Cs3Ac3ThSe8", "space_group": "R-3m", "property": "lattice thermal conductivity", "of": {"temperature_K": 600}, "method": {"name": "the phonons' Boltzmann equation with three-phonon, four-phonon and isotope scattering, and wave-like tunnelling between branches, on forces from r²SCAN+rVV10", "program": "The DFT code, phono3py 4.13 and FourPhonon 1.3, with our own scripts for the force constants", "known_error": "In our test of r²SCAN near 300 K on 7 crystals with such strongly damped phonons, it was typically a factor of 1.4 from the measured value, and mostly too low."}, "notes": ["The crystal is taken as perfectly ordered, and any mixing of its elements on one kind of site, as in a solid solution, would usually lower the conductivity, and greatly if their masses differ widely.", "The conductivity is a mean over directions, for the perfect lattice as it is at 0 K, whether or not that survives to this temperature.", "The force constants were fitted to the forces in 84 randomly displaced supercells, with Born charges found by perturbation theory with r²SCAN.", "The strongest bonds set the cubic forces' share, which says little of a loosely held atom.", "The carriers' medians are weighted by the heat that each mode carries, and that of the free path needn't be the product of the other two. These medians follow whichever modes still carry the heat, so more scattering can raise them.", "Branches are counted from the lowest at each wavevector.", "The phonons' mesh has 441 wavevectors, and a listed mode's share of the heat is that of all its equivalent wavevectors together. The modes nearest Γ also stand for the longer waves that the mesh misses, so their shares, and those of the lowest frequencies, depend on the mesh.", "Tunnelling between branches is in the conductivity, and is left out of the shares of the heat and of the medians.", "An element's sites are numbered in the order in which the structure lists them.", "Ac is taken as one isotope, and the defects that radioactive decay leaves in a real crystal, which lower its conductivity, are left out.", "Wavevectors q are in the reciprocal axes of the conventional cell.", "The vibrations are calculated without spin–orbit coupling, which can shift them with such heavy atoms.", "The remaining notes are on the crystal's structure and ground state.", "The gap in r²SCAN+rVV10 is typically 20 to 30% too narrow, by our tests."], "caution": "Some of these results are doubtful; see the notes after them.", "values": {"conductivity_W_per_m_K": 0.65, "conductivity_by_axis_W_per_m_K": {"a": 0.75, "b": 0.75, "c": 0.45}, "isotopically_pure_conductivity_W_per_m_K": 0.65, "conductivity_in_100_nm_grains_W_per_m_K": 0.55, "conductivity_by_axis_within_one_100_nm_grain_W_per_m_K": {"a": 0.64, "b": 0.64, "c": 0.37}, "frequency_below_which_heat_is_carried_in_100_nm_grains_cm-1": {"50%": 31, "90%": 83}, "percent_of_heat_by_the_lowest_three_branches_in_100_nm_grains": 55, "lattice_thermal_diffusivity_mm2_per_s": 0.63, "isochoric_heat_capacity_MJ_per_m3_K": 1.03, "heat_carriers": {"median_free_path_nm": 11, "median_speed_km_per_s": 1.6, "median_lifetime_ps": 6.4, "percent_of_heat_capacity_that_carries_half_the_heat": 1.2}, "frequency_below_which_heat_is_carried_cm-1": {"50%": 26, "90%": 78}, "percent_of_heat_by_frequency_cm-1": {"0 to 20": 26, "20 to 40": 42, "40 to 60": 15, "60 to 80": 7, "80 to 100": 4, "100 to 120": 0, "120 to 140": 2, "over 140": 4}, "percent_of_heat_by_branch": {"1": 21, "2": 23, "3": 18, "4": 3, "5": 6, "6": 3, "7 to 45": 25}, "modes_that_carry_the_most_heat": [{"branch": 3, "at": "q = (1/7, 0, 0)", "equivalent_wavevectors": 6, "frequency_cm-1": 20, "speed_km_per_s": 3.3, "lifetime_ps": 16, "percent_of_heat": 6.5}, {"branch": 1, "at": "q = (0, 1/7, 1/3)", "equivalent_wavevectors": 6, "frequency_cm-1": 12, "speed_km_per_s": 1.6, "lifetime_ps": 67, "percent_of_heat": 4.9}, {"branch": 2, "at": "q = (1/7, 0, 0)", "equivalent_wavevectors": 6, "frequency_cm-1": 12, "speed_km_per_s": 2.0, "lifetime_ps": 30, "percent_of_heat": 4.3}, {"branch": 3, "at": "q = (1/7, 0, 1/3)", "equivalent_wavevectors": 6, "frequency_cm-1": 22, "speed_km_per_s": 2.8, "lifetime_ps": 16, "percent_of_heat": 3.8}, {"branch": 2, "at": "q = (0, 1/7, 1/3)", "equivalent_wavevectors": 6, "frequency_cm-1": 12, "speed_km_per_s": 1.6, "lifetime_ps": 41, "percent_of_heat": 3.0}, {"branch": 1, "at": "q = (1/7, 0, 2/3)", "equivalent_wavevectors": 6, "frequency_cm-1": 18, "speed_km_per_s": 1.6, "lifetime_ps": 42, "percent_of_heat": 2.6}, {"branch": 3, "at": "q = (0, 0, 1/3)", "equivalent_wavevectors": 2, "frequency_cm-1": 12, "speed_km_per_s": 2.8, "lifetime_ps": 29, "percent_of_heat": 2.0}, {"branch": 3, "at": "q = (0, 1/7, 1/3)", "equivalent_wavevectors": 6, "frequency_cm-1": 25, "speed_km_per_s": 3.2, "lifetime_ps": 5.5, "percent_of_heat": 1.6}], "heat_capacity_weighted_anharmonic_linewidth_percent_of_frequency": 4.3, "cubic_forces_at_classical_thermal_displacements_percent_of_harmonic": 30, "four_phonon_percent_of_heat_carrying_phonons_scattering": 14, "tunnelling_percent_of_conductivity": 22}, "structure": {"cell": {"a": 9.047, "c": 25.312}, "sites": [["Cs", "9d", 0.5, 0, 0.5], ["Ac", "9e", 0.5, 0, 0], ["Th", "3a", 0, 0, 0], ["Se", "6c", 0, 0, 0.2673], ["Se", "18h", 0.1574, 0.8426, 0.063]], "relaxed_in": "r²SCAN+rVV10", "starting_structure": "a calculated one from the Alexandria database"}, "ground_state": {"method": "r²SCAN+rVV10", "program": "dft", "energy_above_hull_meV_per_atom": 33, "magnetic_order": "none"}, "notes_on_the_results": {"notes": ["The conductivity would be 14% higher without four-phonon scattering, and unchanged in the relaxation-time approximation.", "Our own correction for the longest sound waves, which phono3py's mesh samples poorly, gives 10% of the conductivity.", "The grains' walls are taken to scatter every phonon. The conductivity in grains includes 0.14 W/(m K) of tunnelling, which was calculated again with the walls' scattering added to the modes' widths. The values by axis within one grain include tunnelling.", "Tunnelling isn't calculated again for the mean values without four-phonon scattering and with one isotope of each element, but is held at 0.14 W/(m K).", "By the fitted force constants, the lowest optical mode at Γ is 34 cm⁻¹, moving the atoms mostly perpendicular to c, with 92% of its kinetic energy on Cs; and the lowest mode of the waves that double the cell, at q = (0, 1/2, 1), is 20 cm⁻¹, with 38% of its kinetic energy on Ac, 37% on Cs and 25% on Se (16% on Se2). Under 40 cm⁻¹ the fit can be off by tens of cm⁻¹, and can hide a weak instability. A mode can be low because its atoms are heavy, so these shares needn't show which atom is held most loosely.", "At 600 K its phonons are strongly damped. Heat then also shifts their frequencies, which is left out, and can change the value by a third or more.", "A separate calculation of its harmonic spectrum, by frozen waves, found no imaginary mode at its own wavevectors."]}, "run_times": {"this_property": ["Drawing of randomly displaced supercells: 1 s on 4 vCPUs (Intel Xeon).", "r²SCAN+rVV10 single point, 88 runs: from 44 s (45 atoms, 4 k-points) to 11 min (75 atoms, 9 k-points) on 16 vCPUs, summing to 3.2 h.", "r²SCAN DFPT permittivity and Born charges with their ground state (15 atoms, 3×3×3 k-mesh, 4×4×4 k-mesh for the field's response in a reduced basis): 7.5 min on 16 vCPUs (Intel Xeon).", "phono3py and FourPhonon, phonon Boltzmann transport with three-phonon scattering and randomly sampled four-phonon processes, after a fit of force constants to given forces (15 atoms, 441 three-phonon q-points): 3.4 min on 16 vCPUs (AMD EPYC).", "Together these used 54 vCPU-hours."]}}